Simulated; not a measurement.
{"formula": "SrCaRh2N2", "space_group": "P-4m2", "property": "band gap", "method": {"name": "HSE06, without phonons or spin–orbit coupling", "program": "dft", "known_error": "In our tests HSE06 closed several narrow gaps, of up to 0.3 eV, and an optical one of 0.75 eV. A zero can also be false where the real crystal has a lower symmetry."}, "notes": ["The calculation keeps the crystal's symmetry, so it could miss a gap that needs orbitals or charges to order, or atoms to pair."], "values": {"band_gap_eV": 0.0}, "structure": {"cell": {"a": 3.749, "c": 7.366}, "sites": [["Sr", "1a", 0, 0, 0], ["Ca", "1d", 0, 0, 0.5], ["Rh", "2f", 0.5, 0.5, 0.2711], ["N", "2g", 0, 0.5, 0.2678]], "relaxed_in": "r²SCAN", "starting_structure": "a calculated one from the Open Quantum Materials Database"}, "ground_state": {"method": "r²SCAN", "program": "dft", "energy_above_hull_meV_per_atom": 0, "band_gap_eV": 0.0, "magnetic_order": "none"}, "run_times": {"this_property": ["HSE06 single point with band energies (6 atoms, 144 k-points, bands at 4 k-points): 56 s on 16 vCPUs (AMD EPYC).", "HSE06 single point (6 atoms, 144 k-points): 31 s on 16 vCPUs (AMD EPYC).", "Together these used 23 vCPU-minutes."]}}